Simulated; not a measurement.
{"formula": "Sr2LaCu3O7", "space_group": "Pmmm", "property": "altermagnetism and spin splitting", "method": {"name": "r²SCAN", "program": "dft", "known_error": "Its classing of a given order agreed with a second analysis for all 137 antiferromagnets in our tests, so it is as sure as the calculated order and structure."}, "notes": ["These values belong to the calculated collinear order, which may well not be the real one, and another order would have others.", "The remaining notes are on the crystal's structure and ground state.", "Without a U, r²SCAN can turn an insulating oxide or halide with moments into a metal.", "r²SCAN can give a metal moments that are too large, or that the real one lacks, and can choose the wrong order."], "structure": {"cell": {"a": 3.762, "b": 3.882, "c": 11.552}, "sites": [["Sr", "2q", 0, 0, 0.3218], ["La", "1a", 0, 0, 0], ["Cu", "1h", 0.5, 0.5, 0.5], ["Cu", "2t", 0.5, 0.5, 0.1605], ["O", "1d", 0.5, 0, 0.5], ["O", "2r", 0, 0.5, 0.1371], ["O", "2s", 0.5, 0, 0.1418], ["O", "2t", 0.5, 0.5, 0.3417]], "relaxed_in": "r²SCAN", "starting_structure": "a calculated one, made by putting other elements into a structure from the Materials Project or the Crystallography Open Database and relaxing it with the learned potential PET-OMat"}, "values": {"is_altermagnet": false, "largest_spin_moment_within_a_sphere_μB": 0.4}, "ground_state": {"method": "r²SCAN", "program": "dft", "energy_above_hull_meV_per_atom": 29, "magnetic_order": "antiferromagnetic"}, "notes_on_the_results": {"notes": ["In the calculated order, spins are opposed in all of the Cu2–Cu2 pairs at 3.71 Å and in all at 3.76 Å. An element's sites are numbered as they come in the structure. The real crystal's pattern can be another.", "It isn't an altermagnet, since a translation takes one spin's atoms to the other's, which makes the two spins' bands the same at every k-point. None of the orders that were searched is one."]}}